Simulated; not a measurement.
{"series": "Ta adatoms on free-standing monolayers", "what_changes": "the monolayer", "about": "These values are gathered from the members' own records, and the series may have further members that aren't given here. A pair of members is compared in the methods that have both. The methods disagree on it if two put it in opposite orders, each by more than any stated margin, and it's otherwise too close to tell if one is within that margin. Signs are counted likewise. A percentage is null where the mean size is within the margin. Agreement between methods doesn't show that they're right.", "quantities": [{"quantity": "barrier for hopping, in the easiest direction, in eV", "methods_and_checks": ["Plane-wave PAW in the DFT code. Sites and paths were searched on a learned potential that was corrected to each member's first method, and were converged in every semilocal one, while any hybrid's values are single points. A barrier for hopping is the highest saddle on the lowest route that was found from the adatom's lowest site to a copy of it, less that site's energy. On flat faces, mostly of metals, r²SCAN+rVV10's barriers have a median error of 26% against 87 measurements, which misses our mark of 20%. Only 9 of them weren't on metals."], "members": [{"member": "graphene", "note": "Its own record lists a doubt.", "r²SCAN+rVV10": 0.618}, {"member": "monolayer 1T-HfSe₂", "note": "Its own record lists a doubt.", "r²SCAN+rVV10": 0.816, "rev-vdW-DF2": 0.77, "PBEsol": 0.834, "HSE06": 0.781}, {"member": "monolayer 1T-HfS₂", "note": "Its own record lists a doubt.", "r²SCAN+rVV10": 1.101, "rev-vdW-DF2": 0.963, "PBEsol": 1.022, "HSE06": 1.092}, {"member": "monolayer 1T-ZrS₂", "note": "Its own record lists a doubt.", "r²SCAN+rVV10": 1.111, "rev-vdW-DF2": 0.972, "PBEsol": 1.022, "HSE06": 1.272}, {"member": "monolayer WS₂", "note": "Its own record lists a doubt, and the adatom is only metastable on the surface. A rearranged structure has an adsorption energy of -4.93 eV in r²SCAN+rVV10.", "r²SCAN+rVV10": 0.7, "HSE06": 0.657}, {"member": "monolayer h-BN", "note": "Its own record lists a doubt.", "r²SCAN+rVV10": 0.182, "rev-vdW-DF2": 0.086, "PBEsol": 0.293, "HSE06": 0.251}]}, {"quantity": "adsorption energy, in eV", "methods_and_checks": ["Plane-wave PAW in the DFT code. Sites and paths were searched on a learned potential that was corrected to each member's first method, and were converged in every semilocal one, while any hybrid's values are single points. An adsorption energy is from the clean slab and the free atom, and is negative where the atom binds. Against 26 measured adsorption energies of metal atoms, nearly all on metals, r²SCAN+rVV10's median error is 26% (0.53 eV; always guessing the measured median gives 15%), and it binds too strongly in 21. That misses our mark of 10%."], "members": [{"member": "graphene", "note": "Its own record lists a doubt.", "r²SCAN+rVV10": -1.754}, {"member": "monolayer 1T-HfSe₂", "note": "Its own record lists a doubt.", "r²SCAN+rVV10": -4.837, "rev-vdW-DF2": -5.143, "PBEsol": -6.004, "HSE06+D3(BJ)": -4.869}, {"member": "monolayer 1T-HfS₂", "note": "Its own record lists a doubt.", "r²SCAN+rVV10": -5.179, "rev-vdW-DF2": -5.473, "PBEsol": -6.349, "HSE06+D3(BJ)": -5.201}, {"member": "monolayer 1T-PtS₂", "note": "Its own record lists a doubt, and the adatom is only metastable on the surface. A rearranged structure has an adsorption energy of -7.97 eV in r²SCAN+rVV10.", "r²SCAN+rVV10": -5.486, "rev-vdW-DF2": -5.616, "PBEsol": -6.192, "HSE06+D3(BJ)": -5.488}, {"member": "monolayer 1T-SnS₂", "note": "Its own record lists a doubt, and the adatom is only metastable on the surface. A rearranged structure has an adsorption energy of -7.05 eV in r²SCAN+rVV10.", "r²SCAN+rVV10": -6.42, "rev-vdW-DF2": -7.222, "PBEsol": -7.473, "HSE06+D3(BJ)": -6.038}, {"member": "monolayer 1T-ZrS₂", "note": "Its own record lists a doubt.", "r²SCAN+rVV10": -5.803, "rev-vdW-DF2": -6.061, "PBEsol": -6.92, "HSE06+D3(BJ)": -5.823}, {"member": "monolayer MoSe₂", "note": "Its own record lists a doubt, and the adatom is only metastable on the surface. A rearranged structure has an adsorption energy of -5.30 eV in r²SCAN+rVV10.", "r²SCAN+rVV10": -2.504, "HSE06+D3(BJ)": -2.52}, {"member": "monolayer MoS₂", "note": "Its own record lists a doubt, and the adatom is only metastable on the surface. A rearranged structure has an adsorption energy of -5.38 eV in r²SCAN+rVV10.", "r²SCAN+rVV10": -3.084, "rev-vdW-DF2": -3.133, "PBEsol": -3.667, "HSE06+D3(BJ)": -3.047}, {"member": "monolayer MoTe₂", "note": "Its own record lists a doubt, and the adatom is only metastable on the surface. A rearranged structure has an adsorption energy of -5.51 eV in r²SCAN+rVV10.", "r²SCAN+rVV10": -2.439, "HSE06+D3(BJ)": -2.532}, {"member": "monolayer WSe₂", "note": "Its own record lists a doubt, and the adatom is only metastable on the surface. A rearranged structure has an adsorption energy of -5.03 eV in r²SCAN+rVV10.", "r²SCAN+rVV10": -1.984, "HSE06+D3(BJ)": -1.98}, {"member": "monolayer WS₂", "note": "Its own record lists a doubt, and the adatom is only metastable on the surface. A rearranged structure has an adsorption energy of -4.93 eV in r²SCAN+rVV10.", "r²SCAN+rVV10": -2.349, "HSE06+D3(BJ)": -2.293}, {"member": "monolayer h-BN", "note": "Its own record lists a doubt.", "r²SCAN+rVV10": -0.804, "rev-vdW-DF2": -0.692, "PBEsol": -1.122, "HSE06+D3(BJ)": -0.637}]}]}